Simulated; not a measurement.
{"property": "migration barrier, by several methods", "host": "HfO2", "host_structure": "monoclinic", "defect": "interstitial N", "charge": 3, "unpaired_electrons": 0, "definition": "The highest point of the lowest path that was found on which the guest can travel without end in at least one direction, counted from the defect's lowest form (a form is a relaxed local minimum), at a fixed charge and spin. As for diffusion in equilibrium, the path needn't pass through that form, though a guest that starts there has to get out of it first. The guest may take a host atom's site while that atom stays beside it (within 3.3 Å for the lowest form, unless the path has a lower one, and about 4.7 Å on the way, or 0.3 Å more in the larger cell). It leaves out the energy to form the defect, and any trapping at others. That path is r²SCAN's, for travel within the (1 0 0) plane. A rough first look in r²SCAN tried the charges +3, +1, −1 and −3. This one was taken as the lowest of those over part of the gap. It needn't be the stable one at a given Fermi level.", "in_every_method": "The structures are r²SCAN's, in fixed supercells on the host's r²SCAN lattice, and the other methods' values are at those. A method shares the doubts of those that it builds on. There is no zero-point, thermal or spin–orbit term, and the two functionals have no added dispersion term. The values are for supercells with no spin polarisation, and a state with opposite moments on two parts of the defect can be lower. A charged cell has a uniform background, and no correction, which would nearly cancel in a barrier.", "check_against_measurements": "The only measured barriers of interstitials in oxides were of H, Li and He in TiO₂, SnO₂ and In₂O₃. The methods agreed far better with each other than with those. The search can miss a lower form or path, which no later method would mend, and a measured barrier can include trapping or be along a harder direction.", "methods": [{"method": "r²SCAN", "program": "dft", "how": "Plane-wave PAW DFT, on the host's r²SCAN lattice, with the supercell fixed and all atoms free. Forms were relaxed from many starts and joined by climbing-image elastic bands, in r²SCAN at 420 eV, in 96 sites with one mean-value k-point. The search then went on from its low forms and hops in 240 sites with the Γ point. In all it took 200 relaxations and 158 bands in r²SCAN. r²SCAN's barrier is from single points on the deciding structures, at 520 eV with one mean-value k-point. Those runs were made earlier, and aren't among the times below.", "known_error": "It missed 5 measured barriers in oxides by 0.42 eV on average (at worst 1.16 too low).", "barrier_eV": 1.73}, {"method": "HSE06", "program": "dft", "how": "r²SCAN's value, plus the change from r²SCAN to HSE06 in self-consistent single points, in 96 sites at 520 eV with one mean-value k-point.", "known_error": "It missed 5 measured barriers in oxides by 0.44 eV on average (at worst 1.17 too low).", "doubts": ["Some of these results are doubtful; see the notes after them."], "barrier_eV": 1.44, "notes_on_the_results": {"doubts": ["In earlier runs, with structures that HSE06 relaxed itself, its barrier was 1.56 eV, so r²SCAN's may not suit this or the later methods."]}}, {"method": "RPA+ on r²SCAN's orbitals", "program": "dft", "how": "r²SCAN's value, plus the change from r²SCAN to exact exchange with random-phase correlation and a local short-range correction, evaluated once on r²SCAN's orbitals. That is for the whole cell of 96 sites at 500 eV, without the cores' correlation, at the one k-point (½, ½, 0).", "known_error": "It missed 5 measured barriers in oxides by 0.47 eV on average (at worst 1.16 too low). Another k-point moved its change by up to 0.24 eV in a test with a small gap, and by 0.03 or less in four others.", "barrier_eV": 1.68, "each_run_with_its_scf": ["70.0 minutes on 60 vCPUs, with 39 GiB", "82.1 minutes on 60 vCPUs, with 39 GiB"]}, {"method": "RPA+ on HSE06's orbitals", "program": "dft", "how": "HSE06's value, plus the change from HSE06 to exact exchange with random-phase correlation and a local short-range correction, evaluated once on HSE06's orbitals. That is for the whole cell of 96 sites at 500 eV, without the cores' correlation, at the one k-point (½, ½, 0).", "known_error": "It missed 5 measured barriers in oxides by 0.47 eV on average (at worst 1.16 too low). Other k-points moved its change by up to 0.05 eV in five hops in Si and Ge.", "barrier_eV": 1.68, "each_run_with_its_scf": ["78.7 minutes on 60 vCPUs, with 62 GiB", "47.2 minutes on 60 vCPUs, with 62 GiB"]}, {"method": "CCSD(T) embedded in RPA+", "program": "dft", "how": "The value in RPA+ on HSE06's orbitals, plus the change when coupled cluster with singles, doubles and perturbative triples replaces it for 56 electrons on and around 1 N, 4 O and 1 Hf, in the same cell and at the same k-point. It keeps about 8 to 11 virtual natural orbitals for each occupied one, with an MP2 correction for more. The rest of the crystal stays in RPA+.", "known_error": "It missed 5 measured barriers in oxides by 0.46 eV on average (at worst 1.13 too low). A larger region or more virtual orbitals moved it by up to 0.03 eV in five simple closed-shell hops.", "barrier_eV": 1.7, "each_run_with_its_scf_and_rpa": ["168.0 minutes on 60 vCPUs, with 62 GiB", "188.5 minutes on 60 vCPUs, with 62 GiB"]}], "warnings_in_those_runs": {"correlation_precision": "With these settings, the correlated method runs partly below double precision."}, "structures": {"about": "r²SCAN's places in the smaller cell, in Å, of the atoms near the change, at the minimum and then at the saddle, where like atoms are paired by nearness. The saddle needn't lie beside the minimum, so the arrows needn't show a single hop, and an atom's periodic image may be nearer to the guest than the place that is shown. A star marks CCSD(T)'s region.", "unit_cell_ang": [[5.114, 0.0, 0.0], [0.0, 5.182, 0.0], [-0.871, 0.0, 5.223]], "supercell_ang": [[-1.741, 0.0, 10.446], [9.357, 0.0, 5.223], [-0.871, 10.363, 5.223]], "atoms": ["N* 0.00 0.00 0.00 → -1.05 -0.57 1.30", "O* -0.30 0.88 0.86 → -0.28 0.61 1.27", "O* -0.65 -1.08 0.22 → -0.66 -1.48 0.38", "O* -1.30 -0.67 2.78 → -0.95 -1.04 2.62", "Hf* -2.41 0.00 1.15 → -2.94 0.19 0.90", "O* 2.02 -1.13 -0.63 → 1.98 -1.10 -0.64", "Hf 1.31 0.39 -2.05 → 1.33 0.38 -2.06", "O -0.41 -0.72 -2.35 → -0.38 -0.74 -2.34", "O 0.21 2.04 -1.43 → 0.10 1.86 -1.30", "Hf 0.47 0.33 3.30 → 0.57 0.38 3.27", "O 1.48 -1.15 1.98 → 1.60 -1.20 1.99", "O -3.73 -1.19 2.05 → -3.67 -1.26 2.11", "O 2.45 1.43 -0.40 → 2.44 1.43 -0.44", "Hf 0.98 2.74 0.49 → 0.89 2.60 0.49", "Hf 1.06 -2.71 0.58 → 1.04 -2.70 0.61", "O -3.08 -1.12 -0.56 → -3.22 -1.09 -0.66", "O -2.70 1.42 -0.37 → -2.80 1.56 -0.52", "O -3.13 1.52 2.26 → -3.12 1.56 2.34", "O 1.80 1.52 2.17 → 1.89 1.53 2.16", "Hf -1.63 -2.26 -1.71 → -1.61 -2.21 -1.64", "Hf -2.47 -2.21 3.66 → -2.51 -2.29 3.67", "Hf 3.12 -0.04 1.01 → 3.08 -0.05 0.96"]}, "run_times": ["r²SCAN single point, in the DFT code, 2 runs (97 atoms): 15 to 18 s each on 16 vCPUs (AMD EPYC).", "HSE06 single point, in the DFT code, 2 runs (97 atoms): 85 to 91 s each on 16 vCPUs (AMD EPYC).", "RPA+ single point on r²SCAN's orbitals, in the DFT code, 2 runs (97 atoms): 4,201 to 4,926 s each on 60 vCPUs (Intel Xeon).", "RPA+ single point on HSE06's orbitals, in the DFT code, 2 runs (97 atoms): 2,833 to 4,722 s each on 60 vCPUs (AMD EPYC, Intel Xeon).", "CCSD(T) within RPA+ single point on HSE06's orbitals, in the DFT code, 2 runs (97 atoms): 10,079 to 11,311 s each on 60 vCPUs (Intel Xeon)."]}